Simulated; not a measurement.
{"formula": "Co3Ta2Se8", "space_group": "Pbam", "property": "relaxed structure and formation energy", "method": {"name": "r²SCAN", "program": "dft", "known_error": "On magnetic metals in our tests, it missed measured formation enthalpies by 0.08 eV per atom and volumes by 2% on average. Its competing phases and elements may have used any of our builds. Put on one zero, their energies agreed within 0.13 meV per atom in nine of ten, but about one magnetic run in fifty ended in another state."}, "notes": ["A learned potential took the relaxation's first steps, and DFT finished it. No distortion of lower symmetry was looked for, except any that an order of spins or orbitals brings, so the crystal may be unstable against one.", "The values with spin–orbit coupling rest on a further run, with no atom moved and the spins started along c. All the others leave it out.", "The hull is built from a list of measured and predicted phases of these elements, in the same method. Most of those were relaxed by a learned potential and then loosely by DFT, which in a few left the potential's cell as it was.", "In our tests the cohesive energies of 22 transition metals missed by 0.4 eV per atom on average, and a compound carries its elements' errors in proportion.", "The states at the Fermi level are averaged over about 0.1 eV.", "A label such as Co1 counts that element's sites, in the structure's order.", "Our list of phases has no other structure of this formula, so none was compared.", "Without a U, r²SCAN can turn an insulating sulfide or selenide with moments into a metal, as r²SCAN did GaV₄S₈ in our tests, though most such metals had no gap in HSE06 either.", "r²SCAN can give a metal moments that are too large, or that the real one lacks, and can choose the wrong order."], "structure": {"cell": {"a": 10.891, "b": 15.095, "c": 3.42}, "sites": [["Co", "2a", 0, 0, 0], ["Co", "4g", 0.1482, 0.27, 0], ["Ta", "4h", 0.1892, 0.8746, 0.5], ["Se", "4g", 0.0132, 0.8446, 0], ["Se", "4g", 0.2143, 1.002, 0], ["Se", "4h", 0.076, 0.3646, 0.5], ["Se", "4h", 0.2276, 0.7087, 0.5]], "relaxed_in": "r²SCAN", "before_relaxation": {"source": "a guess, made by putting other elements into another crystal's structure, and relaxing or resizing it with learned potentials", "space_group": "Pbam", "cell": {"a": 10.84, "b": 15.034, "c": 3.432}, "sites": [["Co", "2a", 0, 0, 0], ["Co", "4g", 0.1558, 0.2642, 0], ["Ta", "4h", 0.1842, 0.8674, 0.5], ["Se", "4g", 0.0048, 0.8427, 0], ["Se", "4g", 0.2154, 0.9943, 0], ["Se", "4h", 0.0819, 0.3579, 0.5], ["Se", "4h", 0.2231, 0.7014, 0.5]]}}, "values": {"formation_energy_eV_per_atom": -0.579, "energy_above_hull_meV_per_atom": 49, "cohesive_energy_eV_per_atom": 4.45, "band_gap_eV": 0.0, "states_at_fermi_level_per_eV_per_atom": 0.2, "unenhanced_sommerfeld_coefficient_mJ_per_K2_per_mol_of_atoms": 0.48, "density_g_per_cm3": 6.91, "volume_Å3_per_atom": 21.62, "magnetic_order": "ferromagnetic", "kind_of_order_is_decided_in_this_method": true, "net_moment_μB_per_formula_unit": 3.0, "formation_energy_with_spin_orbit_eV_per_atom": -0.578, "band_gap_with_spin_orbit_eV": 0.0, "states_at_fermi_level_with_spin_orbit_per_eV_per_atom": 0.2, "dimensions_of_bonding": 3, "is_polar": false, "nearest_neighbours_Å": {"Co–Se": 2.33, "Ta–Se": 2.54}, "neighbours": {"Co1": "4 Se (2 at 2.33 and 2 at 2.35 Å) [CoSe₄ square]", "Co2": "5 Se (2 at 2.36, 2 at 2.37 and 1 at 2.47 Å) and 2 Ta at 2.92 Å [CoSe₅ square pyramid]", "Ta": "6 Se at 2.54 to 2.61 Å, 2 Co at 2.92 Å and 2 Ta at 3.42 Å [TaSe₆ trigonal prism; 2 more Co at 3.28 Å]", "Se1": "2 Co at 2.35 and 2.47 Å and 2 Ta at 2.61 Å", "Se2": "1 Co at 2.33 Å and 2 Ta at 2.59 Å", "Se3 and Se4": "2 Co at 2.36 to 2.37 Å and 1 Ta at 2.54 to 2.56 Å"}, "shortest_distances_of_other_pairs_Å": {"Co–Co": 3.42}, "lowest_mixture_of_other_formulas": [{"formula": "CoTa2Se5", "space_group": "Cmcm", "share_of_atoms": 0.492, "formation_energy_eV_per_atom": -0.802, "structure_is_by_analogy": true}, {"formula": "Co3Se4", "space_group": "Fd-3m", "share_of_atoms": 0.323, "formation_energy_eV_per_atom": -0.339, "structure_is_from": "the Materials Project"}, {"formula": "CoTaSe4", "space_group": "Pmn2_1", "share_of_atoms": 0.185, "formation_energy_eV_per_atom": -0.669, "structure_is_by_analogy": true}], "energy_above_that_mixture_meV_per_atom": 49}, "notes_on_the_results": {"notes": ["Through its 4 Se, Co1 shares edges with 4 Ta, and corners with 2 Co (Co–Se–Co 131°). Through its 5 Se, Co2 shares edges with 2 Co and 2 Ta, and corners with 1 Co (Co–Se–Co 131°) and 2 Ta. Through its 6 Se, Ta shares edges with 4 Co and 2 Ta, and corners with 2 Co.", "The formation energy is relative to ferromagnetic fcc Co (lower in r²SCAN than its usual form), bcc Ta and trigonal Se."]}, "run_times": {"relaxation_and_ground_state": ["The learned potential PET-OMat, first guess at the structure, which DFT may not use (26 atoms): 9 s on 4 vCPUs (AMD EPYC).", "r²SCAN single point (26 atoms, 20 k-points, spin-polarised): 52 s on 4 vCPUs (Intel Xeon).", "r²SCAN single point, 22 runs: from 17 s (26 atoms, 84 k-points, light settings) to 11 min (104 atoms, 48 k-points, spin-polarised) on 16 vCPUs (Intel Xeon), summing to 43 min.", "r²SCAN relaxation, 4 runs (spin-polarised): from 2.4 min (26 atoms, 72 k-points, 7 steps) to 8.0 min (104 atoms, 12 k-points, 8 steps) on 16 vCPUs (Intel Xeon), summing to 16 min.", "r²SCAN single point with band energies, 2 runs (26 atoms, 192 k-points, spin-polarised): 2.0 min (bands at 14 k-points) and 3.9 min (bands at 100 k-points) on 16 vCPUs (Intel Xeon).", "r²SCAN single point with density of states (26 atoms, 42 k-points, 336-point k-mesh for the density of states, spin-polarised): 93 s on 16 vCPUs (Intel Xeon).", "r²SCAN+SOC single point with density of states (26 atoms, 42 k-points, 336-point k-mesh for the density of states): 6.9 min on 16 vCPUs (Intel Xeon).", "Together these used 20 vCPU-hours."]}}